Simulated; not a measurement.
{"formula": "YPt5Ge2", "space_group": "Immm", "property": "Bader charges", "method": {"name": "r²SCAN, with Bader's analysis of the density", "program": "our DFT code", "known_error": "In our tests on over 100 crystals, our DFT code's and VASP's mean charges of an element differed by 0.01 e in the median, and by about 0.3 e at most, in perchlorates, where our DFT code's match a calculation with all the electrons."}, "notes": ["Sites are numbered by element in the order of the structure's list, and are given only where an element's atoms differ by 0.05 e or more.", "A Bader charge is not an oxidation state: in a salt it's usually smaller, and in an alloy it also counts how the atoms share the space.", "Our own script averages the atoms' charges, and gives any maximum of the density on a bond between two like atoms of a non-metal or metalloid to those atoms.", "Electrons between the atoms, as in an electride, count as an atom's unless the density has a maximum there.", "The values leave out spin–orbit coupling."], "structure": {"cell": {"a": 3.885, "b": 7.159, "c": 9.893}, "sites": [["Y", "2a", 0, 0, 0], ["Pt", "2d", 0.5, 0, 0.5], ["Pt", "8l", 0, 0.2023, 0.3583], ["Ge", "4j", 0.5, 0, 0.25]], "relaxed_in": "r²SCAN", "starting_structure": "a calculated one from the Alexandria database"}, "values": {"mean_charges_e": {"Y": 1.89, "Pt": -0.6, "Ge": 0.56}, "charges_of_unlike_sites_e": {"Pt1": -0.39, "Pt2": -0.66}, "mean_basin_volumes_Å3": {"Y": 15.2, "Pt": 19.4, "Ge": 12.8}}, "ground_state": {"method": "r²SCAN", "program": "our DFT code", "energy_above_hull_meV_per_atom": 58, "magnetic_order": "none"}, "run_times": {"this_property": ["Our DFT code, r²SCAN single point with Bader charges (8 atoms, 640 k-points): 45 s on 4 vCPUs (Intel Xeon)."]}}